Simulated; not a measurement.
{"formula": "WRuAl", "space_group": "Cmcm", "property": "optical response and colour of a metal", "method": {"name": "r²SCAN", "program": "dft", "known_error": "In our tests on 21 metals, its reflectance near 633 nm missed the measured one by 4 percentage points in the median, but by 19 to 28 in copper, TiN and AuAl₂, and in an earlier test by 38 in VN."}, "notes": ["The spectrum is that of independent particles, without local fields or spin–orbit coupling. The free electrons' damping isn't calculated, but taken as 0.1 eV. The transitions between bands are smeared by 0.1 eV, and their lifetimes, which would smooth peaks and dips, are left out.", "A reflectance is a flat surface's at normal incidence, and the colour is that of its mirror reflection in daylight. They and ε are means over polarisations. The film is free-standing and has that mean ε, and the sunlight is AM1.5G. The sphere is far smaller than the wavelength, and a value for a range is a mean over photon energy.", "The lowest plasmon is taken as the first energy at which ε₁ rises through zero with an ε₂ under 2, or under 5 if that zero is sharp. The strongest peak of energy loss can lie far higher. Over 8 eV ε₁ often grazes zero, so the plasmon can be many eV wide, and another zero could have counted. Its energy hasn't been tested against measurement."], "values": {"unscreened_plasma_energy_of_free_electrons_eV": 4.57, "least_unscreened_plasma_energy_over_polarisations_eV": 2.63, "polarisation_of_plasmon_and_onset": "along c", "lowest_plasmon_eV": 23.62, "interband_onset_eV": null, "reflectance_percent": {"450 nm": 53, "550 nm": 52, "633 nm": 47, "650 nm": 47}, "permittivity_at_633_nm": {"ε1": 14, "ε2": 18}, "interband_ε2": {"0.5 eV": 54, "0.75 eV": 24, "1 eV": 24, "1.25 eV": 16, "1.5 eV": 15, "2 eV": 18, "3 eV": 18, "5 eV": 14}, "colour_CIELAB": {"L*": 77, "a*": -4, "b*": -2, "C*": 4}, "sunlight_absorbed_by_an_opaque_piece_percent": 47, "daylight_through_a_10_nm_film_percent": 18, "width_of_hyperbolic_range_eV": 0.0, "absorption_of_a_small_sphere_in_water_um2_per_um3": {"400 to 700 nm": 9.1, "700 to 1350 nm": 5.2}, "mean_interband_ε2_from_800_to_2500_nm": 23}, "structure": {"cell": {"a": 3.062, "b": 13.207, "c": 4.245}, "sites": [["W", "4c", 0, 0.2454, 0.25], ["Ru", "4c", 0, 0.5838, 0.25], ["Al", "4c", 0, 0.9217, 0.25]], "relaxed_in": "r²SCAN", "starting_structure": "a calculated one from the Alexandria database"}, "ground_state": {"method": "r²SCAN", "program": "dft", "energy_above_hull_meV_per_atom": 77, "magnetic_order": "none"}, "notes_on_the_results": {"notes": ["The free electrons' plasma energy is 4.57 eV (4.6 along a, 2.6 along b and 5.8 along c). The plasmon is given for light polarised along c, where the crystal conducts best. That polarisation's ε₁ first rises through zero at 1.39 eV, but with an ε₂ of 15 that is too damped to count as a plasmon. The lowest zero that is sharp, or has little loss, is the plasmon at 23.62 eV.", "Up to 8 eV, the mean ε₂ of the transitions between bands has local peaks of 27 at 2.4 eV and 22 at 4.0 eV. For light polarised along c, the ε₂ of the transitions between bands is already over 1 at 0.3 eV, the lowest energy that is looked at, so no onset is given. A clear window, in which it stays under 1 just above the plasmon, is looked for only where the plasmon lies under 5 eV.", "Between 0.5 and 5 eV, a small sphere of it in water absorbs with its most prominent peak at 1.36 eV, where its cross-section for each volume is 6.5 μm² per μm³ and ε is −1.7 + 16i for the polarisation that absorbs most. By 5 eV that cross-section has risen further, to 39. The sphere's plasmon needs ε₁ near −3.5 and a small ε₂.", "From 0.82 eV to 1.38 eV, ε₁ is negative for one polarisation and positive for another, and that is the widest of several such stretches. But to count as hyperbolic it has to be larger in size than ε₂ in both, and no such range is 0.05 eV wide. Within that stretch it comes nearest at 0.93 eV, where ε is −5.4 + 35i along a, 7.3 + 15i along b and −14 + 27i along c."]}, "run_times": {"this_property": ["r²SCAN single point with independent-particle optics (6 atoms, 750 k-points, 82 bands, k·p interpolation between the k-points): 57 s on 4 vCPUs (AMD EPYC)."]}}